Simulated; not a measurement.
{"material": "amorphous Ta₅₈Nb₄₂ oxide", "family": "optical oxide films and glasses", "design": {"base": "Ta", "second": "Nb", "second_percent": 42, "third": null, "third_percent": 0, "fourth": null, "fourth_percent": 0}, "nominal_atomic_percent": {"Nb": 12.0, "O": 71.43, "Ta": 16.57}, "method": "One cell of this glass, which learned potentials quenched from the melt and DFT then relaxed. One cell's values scatter about the glass's. Springs kept the hot anions from pairing. So fast a quench leaves more disorder than a real glass has, and the composition may really crystallise or unmix. VASP then calculated the cells in r²SCAN+rVV10 at one k-point, without spin. A cell counts as relaxed if no force is over 0.15 eV/Å. A learned potential proposes how the ions follow a strain or a field, and directions in which it slides are pinned. That can leave one cell's modulus a fifth too high. The moduli are Voigt's averages, an upper bound. Neighbours are counted within 1.32 times the cation's usual distance to its three nearest anions, and their means are over the cations. The mean bond length averages each kind of bond's median. The formation energy is from the elements' crystals and molecules, whose runs had their own cutoff and k-meshes, with no correction. The electrons' responses are plain r²SCAN's. The spectrum is of independent electrons on a finer mesh, with the empty bands raised by HSE06's shift. Tauc's line is fitted where α is 30,000 to 200,000 per cm, and no gap is given where it ends well below the cells' lowest transitions. The index is at 633 nm, from ε∞ in a finite field, with that spectrum's dispersion.", "check_against_measurements": {"summary": "Against measurements on dense films and bulk glasses of oxides and oxynitrides, this method's mean error, and its root-mean-square error in a change, were: density 1% low and 5% (45 cases); Young's modulus 18% low and 21% (29 cases); index 1% high and 3% (34 cases); dielectric constant κ 3% low and 37% (76 cases); Tauc gap 13% low and 23% (31 cases, and 1 with no value). Over amorphous materials of all sorts, they were 1% high and 2% for 50 bond lengths, and 1% high and 13% for 53 coordination numbers. No formation energy or thermal conductivity was compared.", "properties": {"density": {"bar": "met", "least_change_taken_as_resolved": "12%"}, "Young's modulus": {"bar": "missed, with an error in a change of 21% (23% among films), against a bar of 11% and 64% for predicting no change", "least_change_taken_as_resolved": "26%"}, "refractive index": {"bar": "missed, with an error in a change of 4.1% among films, against a bar of 3.5% and 19% for predicting no change", "least_change_taken_as_resolved": "7%"}, "dielectric constant κ": {"bar": "missed, with an error in a change of 37% (45% among films), against a bar of 15% and 90% for predicting no change", "least_change_taken_as_resolved": "57%"}, "Tauc gap": {"bar": "missed, with an error in a change of 23%, against a bar of 9% and 39% for predicting no change", "least_change_taken_as_resolved": "26%"}, "mean bond length": {"bar": "missed, with an error in a change of 2.7% among films, against a bar of 2% and 22% for predicting no change", "least_change_taken_as_resolved": "4%"}, "mean coordination number": {"bar": "missed, with an error in a change of 13% (15% among films), against a bar of 10% and 69% for predicting no change", "least_change_taken_as_resolved": "17%"}}}, "atoms_in_the_cell": {"Nb": 11, "O": 70, "Ta": 17}, "density_g_per_cm3": 5.947, "youngs_modulus_gpa": 77.738, "mean_coordination": 5.5, "mean_bond_length_angstrom": 1.949, "formation_energy_ev_per_atom": -2.943, "static_dielectric_constant": 18.51, "refractive_index": 2.089, "tauc_gap_ev": 4.277, "bulk_modulus_gpa": 55.875, "shear_modulus_gpa": 30.651, "electronic_dielectric_constant": 4.164, "hse06_gap_between_levels_at_gamma_ev": 4.312, "failures": [], "structure_from_the_learned_potential": {"cubic_cell_side_angstrom": 11.373, "positions_angstrom": {"Nb": [[3.401, 5.74, 4.459], [1.207, 0.879, 7.785], [7.713, 2.383, 1.308], [7.98, 9.885, 10.03], [4.413, 10.959, 9.41], [6.881, 6.213, 4.927], [0.81, 10.734, 3.14], [7.424, 3.87, 7.791], [9.012, 9.116, 1.564], [0.198, 10.472, 0.079], [8.082, 6.055, 11.249]], "O": [[2.804, 2.23, 3.564], [4.869, 11.368, 7.527], [1.188, 9.361, 10.394], [7.584, 2.97, 6.192], [2.089, 10.66, 6.711], [3.699, 7.33, 0.255], [4.888, 9.009, 2.172], [10.968, 9.6, 1.891], [7.468, 10.729, 6.736], [11.201, 0.665, 1.722], [1.521, 5.508, 10.97], [4.467, 4.188, 3.758], [1.882, 10.692, 1.332], [4.872, 6.211, 5.441], [0.122, 10.321, 8.214], [6.237, 6.661, 3.157], [0.921, 5.084, 8.433], [0.561, 0.844, 4.158], [10.59, 3.131, 5.191], [2.078, 7.451, 9.069], [8.269, 2.653, 8.949], [9.033, 9.319, 8.479], [3.595, 6.311, 2.639], [4.142, 10.474, 11.318], [1.797, 2.328, 8.902], [8.66, 0.265, 9.845], [4.534, 0.724, 2.247], [0.491, 9.446, 4.425], [6.242, 6.489, 0.485], [6.838, 5.693, 7.02], [10.742, 3.608, 9.606], [9.8, 6.169, 10.215], [11.276, 0.597, 10.446], [6.14, 8.395, 7.41], [8.154, 4.823, 4.482], [4.079, 9.201, 5.741], [4.256, 1.467, 9.982], [1.104, 8.445, 6.908], [9.683, 9.801, 5.771], [8.872, 7.314, 1.293], [2.375, 7.336, 4.825], [0.901, 2.957, 0.257], [2.699, 10.238, 3.607], [8.537, 9.694, 3.267], [7.734, 7.677, 5.232], [7.381, 7.899, 9.827], [9.238, 2.846, 2.694], [7.869, 0.673, 1.42], [7.512, 9.563, 0.513], [2.09, 4.441, 5.028], [9.539, 2.402, 0.171], [10.752, 1.403, 7.975], [4.195, 3.365, 0.899], [6.393, 2.687, 2.687], [6.255, 10.484, 9.593], [10.329, 7.147, 7.554], [6.518, 2.73, 11.192], [7.355, 5.383, 9.494], [9.847, 9.66, 11.107], [3.825, 9.27, 8.728], [3.394, 4.351, 9.905], [6.239, 10.342, 4.672], [4.723, 6.477, 9.146], [8.526, 1.068, 4.608], [9.254, 4.623, 7.552], [1.596, 1.915, 6.293], [0.444, 3.386, 2.914], [2.386, 11.24, 9.09], [5.71, 3.483, 8.621], [8.233, 4.577, 0.793]], "Ta": [[4.898, 3.114, 10.304], [1.914, 9.319, 8.527], [8.884, 3.032, 4.629], [8.115, 10.67, 4.938], [10.464, 5.552, 8.576], [3.03, 6.371, 10.215], [10.402, 9.04, 7.282], [5.043, 7.168, 1.769], [6.392, 6.894, 8.547], [1.288, 3.844, 9.935], [1.29, 2.76, 4.565], [4.472, 2.73, 2.607], [10.972, 2.473, 1.516], [5.67, 10.009, 6.504], [3.791, 10.511, 1.767], [9.792, 1.784, 9.606], [2.232, 9.167, 5.358]]}}, "structure_relaxed_by_dft": {"cubic_cell_side_angstrom": 11.337, "positions_angstrom": {"Nb": [[3.424, 5.719, 4.462], [1.197, 0.866, 7.763], [7.718, 2.338, 1.294], [7.946, 9.836, 9.974], [4.38, 10.948, 9.395], [6.861, 6.243, 4.917], [0.796, 10.709, 3.121], [7.367, 3.828, 7.756], [8.948, 9.098, 1.558], [0.191, 10.428, 0.07], [8.051, 6.022, 11.201]], "O": [[2.828, 2.244, 3.581], [4.837, 0.056, 7.507], [1.187, 9.302, 10.356], [7.512, 2.953, 6.142], [2.106, 10.613, 6.716], [3.659, 7.356, 0.257], [4.869, 8.977, 2.186], [10.913, 9.58, 1.895], [7.46, 10.693, 6.739], [11.181, 0.663, 1.687], [1.48, 5.514, 10.935], [4.524, 4.173, 3.829], [1.88, 10.636, 1.328], [4.861, 6.244, 5.468], [0.111, 10.287, 8.177], [6.219, 6.684, 3.157], [0.922, 5.056, 8.383], [0.546, 0.861, 4.134], [10.556, 3.151, 5.166], [2.062, 7.408, 8.996], [8.214, 2.608, 8.9], [9.011, 9.262, 8.44], [3.58, 6.239, 2.616], [4.152, 10.46, 11.284], [1.79, 2.317, 8.863], [8.639, 0.25, 9.826], [4.552, 0.737, 2.25], [0.491, 9.423, 4.412], [6.189, 6.399, 0.482], [6.825, 5.677, 6.991], [10.695, 3.593, 9.572], [9.758, 6.141, 10.163], [11.243, 0.58, 10.384], [6.112, 8.379, 7.411], [8.13, 4.847, 4.475], [4.087, 9.173, 5.726], [4.205, 1.493, 9.972], [1.094, 8.412, 6.864], [9.668, 9.795, 5.728], [8.824, 7.294, 1.27], [2.38, 7.319, 4.781], [0.913, 2.938, 0.244], [2.7, 10.223, 3.606], [8.473, 9.643, 3.267], [7.695, 7.724, 5.243], [7.37, 7.832, 9.815], [9.239, 2.861, 2.676], [7.948, 0.628, 1.446], [7.448, 9.53, 0.498], [2.1, 4.437, 5.043], [9.521, 2.382, 0.16], [10.699, 1.407, 7.919], [4.244, 3.413, 0.946], [6.44, 2.666, 2.721], [6.233, 10.447, 9.519], [10.277, 7.098, 7.486], [6.511, 2.623, 11.15], [7.298, 5.322, 9.466], [9.795, 9.635, 11.072], [3.825, 9.245, 8.698], [3.362, 4.337, 9.907], [6.19, 10.381, 4.672], [4.686, 6.444, 9.118], [8.522, 1.079, 4.579], [9.197, 4.578, 7.522], [1.598, 1.892, 6.269], [0.48, 3.391, 2.899], [2.369, 11.204, 9.091], [5.654, 3.457, 8.59], [8.204, 4.524, 0.768]], "Ta": [[4.892, 3.122, 10.302], [1.91, 9.281, 8.494], [8.842, 3.048, 4.599], [8.081, 10.65, 4.919], [10.42, 5.516, 8.525], [3.004, 6.365, 10.191], [10.38, 8.995, 7.223], [5.01, 7.132, 1.753], [6.362, 6.861, 8.512], [1.287, 3.832, 9.901], [1.29, 2.767, 4.559], [4.514, 2.731, 2.643], [10.945, 2.48, 1.515], [5.646, 10.013, 6.515], [3.794, 10.483, 1.782], [9.762, 1.772, 9.561], [2.242, 9.135, 5.321]]}}, "run_times": ["melt and quench on the learned potential PET-MAD-S 1.6 (with VASP's single points, to correct its pressure), 2 runs (98 atoms): 5,675 to 8,318 s each on 4 vCPUs (AMD EPYC).", "r²SCAN+rVV10 relaxation in VASP, 6 runs (98 atoms): 433 to 1,427 s each on 16 vCPUs (AMD EPYC, Intel Xeon).", "r²SCAN response to a field in VASP, 4 runs (98 atoms): 1,511 to 2,207 s each on 16 vCPUs (AMD EPYC, Intel Xeon).", "r²SCAN response to a field in VASP (again, by damped steps, as the Born charges had missed their sum rule), 3 runs (98 atoms): 3,010 to 7,017 s each on 16 vCPUs (AMD EPYC, Intel Xeon).", "r²SCAN+rVV10 force constants in VASP, 4 runs (98 atoms): 522 to 854 s each on 16 vCPUs (AMD EPYC, Intel Xeon).", "r²SCAN+rVV10 elastic constants in VASP, 6 runs (98 atoms): 899 to 1,463 s each on 16 vCPUs (AMD EPYC, Intel Xeon).", "HSE06 levels in VASP, 4 runs (98 atoms): 217 to 426 s each on 16 vCPUs (AMD EPYC, Intel Xeon).", "r²SCAN optical spectrum in VASP, 4 runs (98 atoms): 503 to 1,231 s each on 16 vCPUs (AMD EPYC, Intel Xeon).", "melt and quench on the learned potential PET-MAD-S 1.6, 4 runs (98 atoms): 7,927 to 10,199 s each on 4 vCPUs (AMD EPYC)."]}